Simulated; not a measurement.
{"formula": "Ca8InN4", "space_group": "I4/m", "property": "relaxed structure and formation energy", "method": {"name": "r²SCAN", "program": "dft", "known_error": "On compounds other than oxides and halides in our tests, it missed measured formation enthalpies by 0.06 eV per atom and volumes by 1.6% on average. Its competing phases and elements may have used any of our builds. Put on one zero, their energies agreed within 0.13 meV per atom in nine of ten, but about one magnetic run in fifty ended in another state."}, "notes": ["A learned potential took the relaxation's first steps, and DFT finished it. No distortion of lower symmetry was looked for, except any that an order of spins or orbitals brings, so the crystal may be unstable against one.", "The hull is built from a list of measured and predicted phases of these elements, in the same method. Most of those were relaxed by a learned potential and then loosely by DFT, which in a few left the potential's cell as it was.", "The states at the Fermi level are averaged over about 0.1 eV.", "A label such as Ca1 counts that element's sites, in the structure's order.", "The formation energy is relative to fcc Ca, tetragonal In and N₂ molecules.", "Our list of phases has no other structure of this formula, so none was compared.", "r²SCAN can give a metal moments that are too large, or that the real one lacks, and can choose the wrong order."], "structure": {"cell": {"a": 12.377, "c": 3.646}, "sites": [["Ca", "8h", 0.0416, 0.3317, 0], ["Ca", "8h", 0.3043, 0.3479, 0], ["In", "2a", 0, 0, 0], ["N", "8h", 0.155, 0.6658, 0]], "relaxed_in": "r²SCAN", "before_relaxation": {"source": "a calculated one from the Alexandria database", "space_group": "I4/m", "cell": {"a": 12.389, "c": 3.691}, "sites": [["Ca", "8h", 0.0415, 0.3298, 0], ["Ca", "8h", 0.3056, 0.3488, 0], ["In", "2a", 0, 0, 0], ["N", "8h", 0.1545, 0.6645, 0]]}}, "values": {"formation_energy_eV_per_atom": -0.861, "energy_above_hull_meV_per_atom": 31, "cohesive_energy_eV_per_atom": 3.8, "band_gap_eV": 0.0, "states_at_fermi_level_per_eV_per_atom": 0.21, "unenhanced_sommerfeld_coefficient_mJ_per_K2_per_mol_of_atoms": 0.51, "density_g_per_cm3": 2.92, "volume_Å3_per_atom": 21.48, "magnetic_order": "ferromagnetic", "kind_of_order_is_decided_in_this_method": true, "net_moment_μB_per_formula_unit": 0.96, "dimensions_of_bonding": 3, "is_polar": false, "nearest_neighbours_Å": {"Ca–N": 2.39, "Ca–In": 3.57}, "neighbours": {"Ca1": "3 N (2 at 2.39 and 1 at 2.43 Å) [distorted CaN₃ trigonal plane]", "Ca2": "3 N (1 at 2.42 and 2 at 2.50 Å), 7 Ca (1 at 3.26, 2 at 3.32 and 4 at 3.45 Å) and 2 In at 3.57 Å", "In": "8 Ca at 3.57 Å and 2 In at 3.65 Å", "N": "6 Ca at 2.39 to 2.50 Å [NCa₆ octahedron, angles 83 to 99°]"}, "lowest_mixture_of_other_formulas": [{"formula": "Ca2N", "space_group": "R-3m", "share_of_atoms": 0.433, "formation_energy_eV_per_atom": -0.897, "structure_is_from": "the Materials Project"}, {"formula": "Ca19In8N7", "space_group": "Fm-3m", "share_of_atoms": 0.327, "formation_energy_eV_per_atom": -0.843, "structure_is_from": "the Materials Project"}, {"formula": "Ca3N2", "space_group": "Ia-3", "share_of_atoms": 0.24, "formation_energy_eV_per_atom": -0.953, "structure_is_from": "the Materials Project"}], "energy_above_that_mixture_meV_per_atom": 31}, "notes_on_the_results": {"notes": ["Through its 3 N, Ca1 shares an edge with 1 Ca, and corners with 13 Ca (Ca–N–Ca 89 to 176°). Through its 3 N, Ca2 shares edges with 3 Ca, and corners with 9 Ca (Ca–N–Ca 89 to 176°). That count leaves out In.", "The relaxed crystal is itself among the listed phases, one from Alexandria."]}, "run_times": {"relaxation_and_ground_state": ["The learned potential PET-MAD, first guess at the structure, which DFT may not use (13 atoms): 18 s on 4 vCPUs (AMD EPYC).", "r²SCAN single point, 2 runs (13 atoms): 12 s (135 k-points, light settings) and 16 s (48 k-points, spin-polarised) on 4 vCPUs (AMD EPYC).", "r²SCAN single point, 10 runs: from 8 s (13 atoms, 135 k-points, spin-polarised, light settings) to 33 s (26 atoms, 96 k-points, spin-polarised, light settings) on 16 vCPUs (AMD EPYC), summing to 2.2 min.", "r²SCAN relaxation, 2 runs (13 atoms, 135 k-points): 14 s (11 steps) and 28 s (spin-polarised, 8 steps) on 16 vCPUs (AMD EPYC).", "r²SCAN single point with band energies (13 atoms, 324 k-points, bands at 114 k-points, spin-polarised): 23 s on 16 vCPUs (AMD EPYC).", "Together these used 56 vCPU-minutes."]}}